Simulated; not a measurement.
{"formula": "SrLaMgTaO6", "space_group": "Pc", "property": "large polarons", "method": {"name": "r²SCAN, by Fröhlich's model and Feynman's solution of it, from the band masses, the Born charges and the vibrations at Γ", "program": "dft", "known_error": "In our tests on six simple semiconductors and halides, the electrons' coupling lay within 20% of the value that follows from measurements in five (listed by Devreese, arXiv:cond-mat/0004497) and was half of it in CuCl (whose measured phonon we took from memory), and holes, edges of d or f bands and compounds of Pb, Bi or Po weren't tested."}, "notes": ["Spin–orbit coupling is left out. Where an edge is made of the levels of Ta, other than s levels, it can change that carrier's mass severalfold, and the other values change with the mass.", "Masses are in electron masses, at the polar phonons' energy from each band edge, and α is the Fröhlich coupling. The model leaves out short-range forces, which can trap a carrier whatever its α.", "Here k is in the reciprocal vectors of the cell that is given.", "The remaining notes are on the crystal's structure and ground state.", "In a wide-gap oxide of Ti, V, Nb, Ta, Mo or W, the gap in r²SCAN is typically 0 to 15% below the measured edge of absorption, by our tests."], "caution": "Some of these results are doubtful; see the notes after them.", "structure": {"cell": {"a": 5.629, "b": 5.666, "c": 9.751, "beta": 125.24}, "sites": [["Sr", "2a", 0, 0.2248, 0], ["La", "2a", 0.4856, 0.2854, 0.4982], ["Mg", "2a", 0.2448, 0.248, 0.7501], ["Ta", "2a", 0.7448, 0.247, 0.2497], ["O", "2a", 0.0004, 0.4804, 0.7882], ["O", "2a", 0.068, 0.0427, 0.2914], ["O", "2a", 0.4407, 0.4652, 0.2169], ["O", "2a", 0.5013, 0.0345, 0.7092], ["O", "2a", 0.5651, 0.2691, 0.0067], ["O", "2a", 0.9074, 0.2355, 0.4943]], "relaxed_in": "r²SCAN", "starting_structure": "a calculated one from the Materials Project"}, "values": {"electron_frohlich_coupling": 4.15, "electron_polaron_binding_meV": 297, "electron_polaron_mass_m_e": 6.8, "hole_frohlich_coupling": null, "hole_polaron_binding_meV": null, "hole_polaron_mass_m_e": null, "mean_longitudinal_polar_phonon_meV": 67}, "ground_state": {"method": "r²SCAN", "program": "dft", "energy_above_hull_meV_per_atom": 0, "magnetic_order": "none"}, "notes_on_the_results": {"notes": ["ε∞ is 4.17 and ε₀ is 24.5, and 1/ε∞ − 1/ε₀, as a mean over directions, is 0.199. The longitudinal polar modes that screen most lie between 42 and 86 meV.", "Electrons, at Γ: the conductivity mass is 2.4, and α uses ⟨√m⟩² = 2.1. Summed over the polar modes, α is 4.15, and with a mean phonon of 68 meV the length √(ħ/2mω) is 5.2 Å. The polaron is bound by 297 meV, and its mass is 6.8. So heavy a carrier, with so short a length, may really be a small polaron, which this model doesn't describe.", "Holes, at Γ: the conductivity mass is 6.8, and α uses ⟨√m⟩² = 7.8. Summed over the polar modes, α is 8.00, and with a mean phonon of 68 meV the length √(ħ/2mω) is 2.7 Å. The polaron is bound by 655 meV, and its mass is 230. By direction and band, the masses run from about 2.5 to 16 or more, so one mass stands for them only roughly. The polaron's binding and mass are unsure, since so strongly coupled a carrier may well trap itself and hop, which a large polaron's model doesn't describe. The conductivity mass and the polaron's mass are unsure, since they depend on how the band is interpolated and averaged between the calculated directions. None of these numbers for the holes counts as a value, since in r²SCAN another valley at a point near k = (0.47, 0.4, −0.34), or a flat stretch of the band, lies within 0.05 eV of their edge, and the model leaves that out.", "Each band within 0.12 eV of an edge is calculated out to 0.4 Å⁻¹ from it, and interpolated smoothly between the calculated directions. The conductivity mass is from the carriers' mean squared speed in those bands, by Boltzmann's weights. Their kT is set to two fifths of the phonons' energy, so that a parabolic band's current would be carried at that energy.", "For the coupling and the range of masses, a band is taken as a parabola in each direction, which understates α and the polaron's mass where it flattens further out. Where it doesn't reach the phonons' energy, the parabola is fitted where it comes nearest to that, and is rough. In the coupling, a split-off band counts by its Boltzmann factor at 300 K, or is left out if it's over 0.04 eV away and flat in some direction. A polaron's mass is the conductivity mass times the factor that Feynman's whole solution gives for the ellipsoid that best fits its band."]}, "run_times": {"this_property": ["r²SCAN DFPT Γ-point phonons, permittivity and Born charges with their ground state (20 atoms, 36 k-points, further k-points of its own for the field's response): 65 s on 16 vCPUs (AMD EPYC).", "r²SCAN single point with band energies (20 atoms, 36 k-points, bands at 105 k-points): 22 s on 16 vCPUs (AMD EPYC).", "r²SCAN single point with band energies, 4 runs (20 atoms, 36 k-points): from 13 s (bands at 16 k-points) to 28 s (bands at 32 k-points) on 4 vCPUs (AMD EPYC), summing to 76 s.", "Together these used 28 vCPU-minutes."]}}